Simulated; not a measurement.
{"formula": "C7H7Br2N", "space_group": "P2_1/c", "property": "band gap", "method": {"name": "HSE06, without phonons or spin–orbit coupling, but for the values that name the coupling", "program": "dft", "known_error": "In our tests on crystals of molecules or rare-gas atoms, HSE06's gap was 2 to 4.6 eV narrower than our G₀W₀'s and 3.8 narrower than one measured band gap, though 0.3 above one edge of absorption."}, "notes": ["HSE06's band edges were sought on its k-mesh, at points where the ground state's bands lie at or near their edges, and where its own levels pointed to a narrower gap. So a place that symmetry doesn't fix is usually taken from those bands, and is only rough.", "Coordinates of k are in the reciprocal axes of the conventional cell."], "values": {"band_gap_eV": 4.41, "gap_type": "indirect", "valence_top_at": "near k = (0.48, 0, −0.41)", "conduction_bottom_at": "near k = (0.54, 0, −0.26)", "least_direct_gap_eV": 4.44, "least_direct_gap_at": "near k = (0.53, 0, −0.3)", "band_gap_with_spin_orbit_eV": 4.39}, "structure": {"cell": {"a": 9.229, "b": 12.612, "c": 7.254, "beta": 110.53}, "sites": [["C", "4e", 0.0482, 0.1468, 0.3421], ["C", "4e", 0.0606, 0.6823, 0.6436], ["C", "4e", 0.074, 0.7076, 0.1476], ["C", "4e", 0.1789, 0.1982, 0.3352], ["C", "4e", 0.1823, 0.1912, 0.8386], ["C", "4e", 0.1878, 0.615, 0.6276], ["C", "4e", 0.3208, 0.1333, 0.8322], ["H", "4e", 0.0412, 0.0608, 0.3385], ["H", "4e", 0.1469, 0.5391, 0.5565], ["H", "4e", 0.1778, 0.6709, 0.1394], ["H", "4e", 0.2595, 0.6559, 0.5593], ["H", "4e", 0.2773, 0.1539, 0.3276], ["H", "4e", 0.2978, 0.0498, 0.7971], ["H", "4e", 0.3756, 0.1709, 0.7388], ["N", "4e", 0.0652, 0.1321, 0.8494], ["Br", "4e", 0.3348, 0.5775, 0.8937], ["Br", "4e", 0.484, 0.1351, 0.0983]], "relaxed_in": "r²SCAN+rVV10", "starting_structure": "a measured one from the Crystallography Open Database"}, "ground_state": {"method": "r²SCAN+rVV10", "program": "dft", "energy_above_hull_meV_per_atom": 240, "band_gap_eV": 3.56, "magnetic_order": "none"}, "notes_on_the_results": {"notes": ["At their nearest, the two edges' k-points lie 0.16 Å⁻¹ apart.", "The gap with spin–orbit coupling is HSE06's, less the 0.02 eV that the coupling takes from the gap in r²SCAN on this structure.", "The remaining notes are on the crystal's structure and ground state.", "Its volume ends 7% smaller than in the measured structure from which it began. The calculation leaves out thermal and zero-point expansion."]}, "run_times": {"this_property": ["HSE06 single point with band energies (68 atoms, 8 k-points, bands at 7 k-points): 41 s on 32 vCPUs (Intel Xeon).", "r²SCAN single point, 2 runs (68 atoms): 8 s (12 k-points) and 20 s (48 k-points) on 16 vCPUs (Intel Xeon).", "r²SCAN single point with band energies, 3 runs (68 atoms, 12 k-points): from 19 s (bands at 48 k-points) to 24 s (bands at 47 k-points) on 16 vCPUs, summing to 65 s.", "r²SCAN+SOC single point with band energies (68 atoms, 12 k-points, with a search for the band edges over many further k-points): 57 s on 16 vCPUs (Intel Xeon).", "Together these used 62 vCPU-minutes.", "Of these, the runs added for a study of the band edges with spin–orbit coupling (methods run: r²SCAN, r²SCAN+SOC) used 40 vCPU-minutes.", "A calculation may also rest on runs that weren't added for it."]}}